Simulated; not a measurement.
{"material": "amorphous Nb₀.₉B₀.₁O₂.₄ on 4H-SiC", "family": "amorphous insulators on GaN and silicon carbide", "design": {"channel": "4H-SiC", "host": "Nb", "guest": "B", "share": 0.1, "nitrogen": 0}, "what": "one periodic stack of amorphous Nb₀.₉B₀.₁O₂.₄ and 4H-SiC(0001), with two interfaces", "formula": "Nb25B3C120H24O79Si120", "method": "Quenched from the melt with the learned potential PET-MAD, and partly relaxed in r²SCAN with the channel's inner planes held. The barriers use this stack's line-up, HSE06 edges for the channel, and dielectric-dependent PBE0 edges for the vibrating glass. The channel is two mirrored halves, whose backs are capped with hydrogen and face each other across a gap.", "check_against_measurements": {"summary": "Barriers for holes were compared with 18 photoemission values from three groups, mostly of simple oxides on GaN. A change of insulator within one group's values was 0.63 eV off, against 1.03 eV for predicting no change, but among the metal oxides alone it was hardly better than predicting no change. Barriers for electrons failed the same check (1.6 eV off, no better than no change), and oxynitrides, the interface's own dipole and the other properties are unchecked.", "properties": {"barrier for holes": {"bar": "missed, with an error in a change of 0.63 eV, where 0.5 was allowed and predicting no change gives 1.03", "least_change_taken_as_resolved": "0.65 eV"}}, "failed": {"barrier for electrons": "an error in a change of 1.63 eV, against a bar of 0.50 and 1.60 for predicting no change"}}, "known_limit": "Against 12 measured cases on GaN and SiC, ten of this method's conduction edges were within about 0.8 eV, as often high as low. MgO's was about 3 eV too low, and that of an oxide of Al and Ti 1.5 eV too high. So a change in the barrier for electrons between insulators was no better than predicting none.", "caveats": ["By our own rule, a cell is partly crystallised if its cations' strongest Bragg peak is over half a perfect crystal's. Glassy ones have 0.15 to 0.4 of it, and some lie between.", "The hybrid's gaps of these glasses can miss those of real films by about 2 eV either way. Silica's is 9.9 eV against a measured 8.9 (Afanas'ev and Stesmans, 2000), and MgO's barriers on GaN are 2.3 eV for holes and 0.1 for electrons, against a measured 1.2 and 2.8 (Supardan and colleagues, 2019)."], "quench_ps": 13.8, "partly_crystallised": false, "strongest_bragg_peak_of_the_cations": 0.287, "barriers_ev": {"electrons": 0.237, "holes": 1.955}, "r2scan_gap_at_one_k_point_ev": 1.064, "largest_force_left_ev_angstrom": 0.091, "structure_from_learned_potential": {"lattice_angstrom": [[9.228, 5.328, 0.0], [-9.228, 5.328, 0.0], [0.0, 0.0, 50.992]], "sites_fractional": [["Si", 0.0023, 0.5027, 0.5386], ["Si", 0.1658, 0.8352, 0.5375], ["Si", 0.0003, 0.001, 0.5375], ["Si", 0.1665, 0.3379, 0.5384], ["Si", 0.3325, 0.6669, 0.5372], ["Si", 0.3388, 0.1759, 0.5406], ["Si", 0.5018, 0.5078, 0.5376], ["Si", 0.6698, 0.8352, 0.5377], ["Si", 0.4992, 0.9993, 0.5365], ["Si", 0.6719, 0.3319, 0.5381], ["Si", 0.83, 0.6654, 0.5383], ["Si", 0.8342, 0.1661, 0.5365], ["C", 0.1672, 0.6695, 0.5251], ["C", 0.3337, 0.0051, 0.5264], ["C", 0.1699, 0.1702, 0.5269], ["C", 0.3331, 0.5007, 0.5249], ["C", 0.5008, 0.8334, 0.5255], ["C", 0.5045, 0.3382, 0.5269], ["C", 0.6679, 0.6694, 0.5246], ["C", 0.8349, 0.0008, 0.5245], ["C", 0.6666, 0.1649, 0.5243], ["C", 0.8351, 0.5011, 0.526], ["C", 0.9985, 0.8328, 0.5257], ["C", 0.9999, 0.335, 0.5254], ["Si", 0.1664, 0.667, 0.4882], ["Si", 0.3332, 0.0015, 0.4886], ["Si", 0.1677, 0.1676, 0.4889], ["Si", 0.3331, 0.4999, 0.4881], ["Si", 0.5002, 0.8332, 0.4882], ["Si", 0.5006, 0.334, 0.4889], ["Si", 0.6669, 0.6671, 0.488], ["Si", 0.8335, 0.9999, 0.4879], ["Si", 0.6667, 0.1664, 0.4878], ["Si", 0.8337, 0.5002, 0.4886], ["Si", 0.9992, 0.8328, 0.4884], ["Si", 0.0001, 0.3338, 0.4883], ["C", 0.1667, 0.5, 0.4758], ["C", 0.3333, 0.8333, 0.4758], ["C", 0.1667, 1.0, 0.4758], ["C", 0.3333, 0.3333, 0.4758], ["C", 0.5, 0.6667, 0.4758], ["C", 0.5, 0.1667, 0.4758], ["C", 0.6667, 0.5, 0.4758], ["C", 0.8333, 0.8333, 0.4758], ["C", 0.6667, 1.0, 0.4758], ["C", 0.8333, 0.3333, 0.4758], ["C", 0.0, 0.6667, 0.4758], ["C", 0.0, 0.1667, 0.4758], ["Si", 0.1667, 0.5, 0.4387], ["Si", 0.3333, 0.8333, 0.4387], ["Si", 0.1667, 1.0, 0.4387], ["Si", 0.3333, 0.3333, 0.4387], ["Si", 0.5, 0.6667, 0.4387], ["Si", 0.5, 0.1667, 0.4387], ["Si", 0.6667, 0.5, 0.4387], ["Si", 0.8333, 0.8333, 0.4387], ["Si", 0.6667, 1.0, 0.4387], ["Si", 0.8333, 0.3333, 0.4387], ["Si", 0.0, 0.6667, 0.4387], ["Si", 0.0, 0.1667, 0.4387], ["C", 0.1667, 0.6667, 0.4263], ["C", 0.3333, 0.0, 0.4263], ["C", 0.1667, 0.1667, 0.4263], ["C", 0.3333, 0.5, 0.4263], ["C", 0.5, 0.8333, 0.4263], ["C", 0.5, 0.3333, 0.4263], ["C", 0.6667, 0.6667, 0.4263], ["C", 0.8333, 0.0, 0.4263], ["C", 0.6667, 0.1667, 0.4263], ["C", 0.8333, 0.5, 0.4263], ["C", 0.0, 0.8333, 0.4263], ["C", 0.0, 0.3333, 0.4263], ["Si", 0.1667, 0.6667, 0.3893], ["Si", 0.3333, 0.0, 0.3893], ["Si", 0.1667, 0.1667, 0.3893], ["Si", 0.3333, 0.5, 0.3893], ["Si", 0.5, 0.8333, 0.3893], ["Si", 0.5, 0.3333, 0.3893], ["Si", 0.6667, 0.6667, 0.3893], ["Si", 0.8333, 0.0, 0.3893], ["Si", 0.6667, 0.1667, 0.3893], ["Si", 0.8333, 0.5, 0.3893], ["Si", 0.0, 0.8333, 0.3893], ["Si", 0.0, 0.3333, 0.3893], ["C", 1.0, 0.5, 0.377], ["C", 0.1667, 0.8333, 0.377], ["C", 0.0, 0.0, 0.377], ["C", 0.1667, 0.3333, 0.377], ["C", 0.3333, 0.6667, 0.377], ["C", 0.3333, 0.1667, 0.377], ["C", 0.5, 0.5, 0.377], ["C", 0.6667, 0.8333, 0.377], ["C", 0.5, 1.0, 0.377], ["C", 0.6667, 0.3333, 0.377], ["C", 0.8333, 0.6667, 0.377], ["C", 0.8333, 0.1667, 0.377], ["Si", 1.0, 0.5, 0.3399], ["Si", 0.1667, 0.8333, 0.3399], ["Si", 0.0, 0.0, 0.3399], ["Si", 0.1667, 0.3333, 0.3399], ["Si", 0.3333, 0.6667, 0.3399], ["Si", 0.3333, 0.1667, 0.3399], ["Si", 0.5, 0.5, 0.3399], ["Si", 0.6667, 0.8333, 0.3399], ["Si", 0.5, 1.0, 0.3399], ["Si", 0.6667, 0.3333, 0.3399], ["Si", 0.8333, 0.6667, 0.3399], ["Si", 0.8333, 0.1667, 0.3399], ["C", 0.1667, 0.6667, 0.3275], ["C", 0.3333, 0.0, 0.3275], ["C", 0.1667, 0.1667, 0.3275], ["C", 0.3333, 0.5, 0.3275], ["C", 0.5, 0.8333, 0.3275], ["C", 0.5, 0.3333, 0.3275], ["C", 0.6667, 0.6667, 0.3275], ["C", 0.8333, 0.0, 0.3275], ["C", 0.6667, 0.1667, 0.3275], ["C", 0.8333, 0.5, 0.3275], ["C", 0.0, 0.8333, 0.3275], ["C", 0.0, 0.3333, 0.3275], ["H", 0.1667, 0.6667, 0.3066], ["H", 0.3333, 0.0, 0.3066], ["H", 0.1667, 0.1667, 0.3066], ["H", 0.3333, 0.5, 0.3066], ["H", 0.5, 0.8333, 0.3066], ["H", 0.5, 0.3333, 0.3066], ["H", 0.6667, 0.6667, 0.3066], ["H", 0.8333, 0.0, 0.3066], ["H", 0.6667, 0.1667, 0.3066], ["H", 0.8333, 0.5, 0.3066], ["H", 0.0, 0.8333, 0.3066], ["H", 0.0, 0.3333, 0.3066], ["Si", 0.9984, 0.5028, 0.0007], ["Si", 0.1659, 0.8354, 0.0005], ["Si", 0.9976, 0.0006, 1.0], ["Si", 0.1706, 0.3415, 0.0012], ["Si", 0.3323, 0.6654, 0.002], ["Si", 0.3369, 0.1673, 0.9991], ["Si", 0.5037, 0.5051, 0.9989], ["Si", 0.6697, 0.8398, 0.9995], ["Si", 0.4985, 0.9983, 0.001], ["Si", 0.6743, 0.3355, 0.9994], ["Si", 0.8327, 0.6635, 0.9991], ["Si", 0.837, 0.1695, 0.0009], ["C", 0.1666, 0.669, 0.0126], ["C", 0.3333, 0.0014, 0.0127], ["C", 0.1685, 0.1694, 0.0107], ["C", 0.3379, 0.5024, 0.0134], ["C", 0.5003, 0.8326, 0.0125], ["C", 0.5033, 0.3357, 0.0105], ["C", 0.6687, 0.6711, 0.0113], ["C", 0.8346, 0.0024, 0.0131], ["C", 0.6672, 0.1657, 0.012], ["C", 0.8339, 0.5009, 0.0135], ["C", 0.999, 0.8344, 0.0118], ["C", 0.0016, 0.3368, 0.0128], ["Si", 0.1662, 0.6672, 0.0496], ["Si", 0.3332, 0.0004, 0.0495], ["Si", 0.1671, 0.167, 0.0489], ["Si", 0.3346, 0.5004, 0.0499], ["Si", 0.5004, 0.8331, 0.0495], ["Si", 0.5008, 0.334, 0.0486], ["Si", 0.667, 0.6674, 0.0488], ["Si", 0.8334, 1.0, 0.0497], ["Si", 0.6669, 0.1668, 0.0493], ["Si", 0.8332, 0.5001, 0.0497], ["Si", 0.9994, 0.8332, 0.0491], ["Si", 0.9999, 0.3339, 0.0496], ["C", 0.1667, 0.5, 0.0616], ["C", 0.3333, 0.8333, 0.0616], ["C", 0.1667, 1.0, 0.0616], ["C", 0.3333, 0.3333, 0.0616], ["C", 0.5, 0.6667, 0.0616], ["C", 0.5, 0.1667, 0.0616], ["C", 0.6667, 0.5, 0.0616], ["C", 0.8333, 0.8333, 0.0616], ["C", 0.6667, 1.0, 0.0616], ["C", 0.8333, 0.3333, 0.0616], ["C", 0.0, 0.6667, 0.0616], ["C", 0.0, 0.1667, 0.0616], ["Si", 0.1667, 0.5, 0.0988], ["Si", 0.3333, 0.8333, 0.0988], ["Si", 0.1667, 1.0, 0.0988], ["Si", 0.3333, 0.3333, 0.0988], ["Si", 0.5, 0.6667, 0.0988], ["Si", 0.5, 0.1667, 0.0988], ["Si", 0.6667, 0.5, 0.0988], ["Si", 0.8333, 0.8333, 0.0988], ["Si", 0.6667, 1.0, 0.0988], ["Si", 0.8333, 0.3333, 0.0988], ["Si", 0.0, 0.6667, 0.0988], ["Si", 0.0, 0.1667, 0.0988], ["C", 0.1667, 0.6667, 0.1111], ["C", 0.3333, 0.0, 0.1111], ["C", 0.1667, 0.1667, 0.1111], ["C", 0.3333, 0.5, 0.1111], ["C", 0.5, 0.8333, 0.1111], ["C", 0.5, 0.3333, 0.1111], ["C", 0.6667, 0.6667, 0.1111], ["C", 0.8333, 0.0, 0.1111], ["C", 0.6667, 0.1667, 0.1111], ["C", 0.8333, 0.5, 0.1111], ["C", 0.0, 0.8333, 0.1111], ["C", 0.0, 0.3333, 0.1111], ["Si", 0.1667, 0.6667, 0.1481], ["Si", 0.3333, 0.0, 0.1481], ["Si", 0.1667, 0.1667, 0.1481], ["Si", 0.3333, 0.5, 0.1481], ["Si", 0.5, 0.8333, 0.1481], ["Si", 0.5, 0.3333, 0.1481], ["Si", 0.6667, 0.6667, 0.1481], ["Si", 0.8333, 0.0, 0.1481], ["Si", 0.6667, 0.1667, 0.1481], ["Si", 0.8333, 0.5, 0.1481], ["Si", 0.0, 0.8333, 0.1481], ["Si", 0.0, 0.3333, 0.1481], ["C", 1.0, 0.5, 0.1604], ["C", 0.1667, 0.8333, 0.1604], ["C", 0.0, 0.0, 0.1604], ["C", 0.1667, 0.3333, 0.1604], ["C", 0.3333, 0.6667, 0.1604], ["C", 0.3333, 0.1667, 0.1604], ["C", 0.5, 0.5, 0.1604], ["C", 0.6667, 0.8333, 0.1604], ["C", 0.5, 1.0, 0.1604], ["C", 0.6667, 0.3333, 0.1604], ["C", 0.8333, 0.6667, 0.1604], ["C", 0.8333, 0.1667, 0.1604], ["Si", 1.0, 0.5, 0.1975], ["Si", 0.1667, 0.8333, 0.1975], ["Si", 0.0, 0.0, 0.1975], ["Si", 0.1667, 0.3333, 0.1975], ["Si", 0.3333, 0.6667, 0.1975], ["Si", 0.3333, 0.1667, 0.1975], ["Si", 0.5, 0.5, 0.1975], ["Si", 0.6667, 0.8333, 0.1975], ["Si", 0.5, 1.0, 0.1975], ["Si", 0.6667, 0.3333, 0.1975], ["Si", 0.8333, 0.6667, 0.1975], ["Si", 0.8333, 0.1667, 0.1975], ["C", 0.1667, 0.6667, 0.2099], ["C", 0.3333, 0.0, 0.2099], ["C", 0.1667, 0.1667, 0.2099], ["C", 0.3333, 0.5, 0.2099], ["C", 0.5, 0.8333, 0.2099], ["C", 0.5, 0.3333, 0.2099], ["C", 0.6667, 0.6667, 0.2099], ["C", 0.8333, 0.0, 0.2099], ["C", 0.6667, 0.1667, 0.2099], ["C", 0.8333, 0.5, 0.2099], ["C", 0.0, 0.8333, 0.2099], ["C", 0.0, 0.3333, 0.2099], ["H", 0.1667, 0.6667, 0.2309], ["H", 0.3333, 0.0, 0.2309], ["H", 0.1667, 0.1667, 0.2309], ["H", 0.3333, 0.5, 0.2309], ["H", 0.5, 0.8333, 0.2309], ["H", 0.5, 0.3333, 0.2309], ["H", 0.6667, 0.6667, 0.2309], ["H", 0.8333, 0.0, 0.2309], ["H", 0.6667, 0.1667, 0.2309], ["H", 0.8333, 0.5, 0.2309], ["H", 0.0, 0.8333, 0.2309], ["H", 0.0, 0.3333, 0.2309], ["O", 0.7054, 0.3399, 0.9682], ["O", 0.2577, 0.6791, 0.7118], ["O", 0.9264, 0.4827, 0.7345], ["O", 0.0826, 0.9676, 0.7124], ["O", 0.842, 0.5345, 0.6589], ["O", 0.3689, 0.408, 0.914], ["O", 0.6763, 0.8699, 0.9673], ["Nb", 0.9531, 0.411, 0.8007], ["B", 0.1656, 0.9046, 0.7179], ["O", 0.6826, 0.3046, 0.5694], ["Nb", 0.6714, 0.0439, 0.6897], ["O", 0.9933, 0.1439, 0.6138], ["Nb", 0.3976, 0.5137, 0.6498], ["O", 0.853, 0.1663, 0.9687], ["O", 0.6872, 0.0118, 0.926], ["O", 0.8996, 0.4263, 0.9148], ["O", 0.5104, 0.9919, 0.6647], ["O", 0.272, 0.0338, 0.6183], ["O", 0.3567, 0.2006, 0.5731], ["O", 0.8069, 0.6525, 0.5702], ["O", 0.4968, 0.7032, 0.9285], ["Nb", 0.1044, 0.6158, 0.7431], ["O", 0.3879, 0.4781, 0.6883], ["Nb", 0.2158, 0.4906, 0.6954], ["O", 0.3372, 0.149, 0.9667], ["O", 0.1819, 0.3834, 0.6591], ["O", 0.9973, 0.7217, 0.6202], ["O", 0.1655, 0.8467, 0.968], ["Nb", 0.8451, 0.9787, 0.5946], ["O", 0.7886, 0.9543, 0.6914], ["Nb", 0.0003, 0.2468, 0.6439], ["O", 0.8279, 0.2594, 0.8651], ["O", 0.2392, 0.7104, 0.6124], ["O", 0.8263, 0.6411, 0.968], ["O", 0.9259, 0.0953, 0.736], ["O", 0.1679, 0.3606, 0.5703], ["O", 0.1807, 0.2242, 0.8817], ["Nb", 0.8452, 0.4904, 0.9438], ["O", 0.6826, 0.8379, 0.5697], ["Nb", 0.1722, 0.8354, 0.6064], ["Nb", 0.5149, 0.8728, 0.9401], ["O", 0.1635, 0.8423, 0.5696], ["O", 0.8235, 0.1497, 0.5689], ["O", 0.828, 0.1835, 0.66], ["O", 0.13, 0.4665, 0.8815], ["O", 0.1693, 0.0185, 0.919], ["O", 0.3165, 0.6469, 0.9695], ["O", 0.7061, 0.0273, 0.6112], ["O", 0.9952, 0.5077, 0.9687], ["O", 0.5087, 0.5364, 0.5695], ["O", 0.5008, 0.9995, 0.5695], ["Nb", 0.9418, 0.275, 0.7342], ["O", 0.5261, 0.9054, 0.7088], ["O", 0.0167, 0.4287, 0.6242], ["O", 0.9281, 0.2883, 0.7708], ["Nb", 0.4175, 0.2314, 0.6101], ["O", 0.6557, 0.4543, 0.9286], ["B", 0.884, 0.1927, 0.8482], ["Nb", 0.2728, 0.9892, 0.9424], ["O", 0.0562, 0.4994, 0.6792], ["O", 0.4824, 0.9797, 0.9692], ["O", 0.0719, 0.274, 0.7034], ["O", 0.5607, 0.1802, 0.6175], ["O", 0.9433, 0.6873, 0.923], ["O", 0.1509, 0.4548, 0.7349], ["O", 0.3748, 0.9102, 0.9235], ["Nb", 0.6554, 0.6156, 0.596], ["O", 0.764, 0.2021, 0.7136], ["O", 0.9785, 0.002, 0.9677], ["O", 0.9004, 0.0868, 0.8619], ["O", 0.3858, 0.3229, 0.6376], ["O", 0.6077, 0.4355, 0.6058], ["Nb", 0.8651, 0.0421, 0.9433], ["O", 0.8495, 0.5684, 0.8743], ["O", 0.9887, 0.9973, 0.5693], ["O", 0.3222, 0.6571, 0.5689], ["Nb", 0.9441, 0.4567, 0.8714], ["O", 0.0191, 0.5079, 0.5704], ["Nb", 0.1793, 0.5157, 0.5925], ["Nb", 0.8613, 0.7204, 0.8951], ["O", 0.1832, 0.3792, 0.9696], ["O", 0.7958, 0.4135, 0.8014], ["Nb", 0.5418, 0.5388, 0.9293], ["O", 0.0078, 0.1953, 0.9194], ["Nb", 0.9894, 0.0627, 0.6992], ["O", 0.288, 0.9441, 0.7041], ["O", 0.0383, 0.1058, 0.6644], ["O", 0.1762, 0.7759, 0.6616], ["Nb", 0.0124, 0.5816, 0.649], ["O", 0.9962, 0.8812, 0.8723], ["O", 0.296, 0.4924, 0.6163], ["O", 0.6674, 0.6607, 0.9002], ["O", 0.5019, 0.5148, 0.9667], ["B", 0.2298, 0.5115, 0.9577], ["Nb", 0.3472, 0.8364, 0.6817], ["Nb", 0.01, 0.0494, 0.8859], ["O", 0.8069, 0.8157, 0.6116], ["Nb", 0.6515, 0.1352, 0.5903], ["O", 0.0156, 0.5139, 0.8391], ["Nb", 0.1748, 0.3695, 0.9056], ["O", 0.3561, 0.6644, 0.6664], ["O", 0.1209, 0.8023, 0.7374], ["O", 0.566, 0.6253, 0.6307], ["O", 0.1993, 0.5069, 0.932], ["O", 0.0977, 0.5843, 0.7802], ["O", 0.8812, 0.9213, 0.914], ["O", 0.9286, 0.2403, 0.8244]]}, "structure_after_r2scan": {"lattice_angstrom": [[9.228, 5.328, 0.0], [-9.228, 5.328, 0.0], [0.0, 0.0, 50.992]], "sites_fractional": [["Si", 0.9999, 0.4992, 0.538], ["Si", 0.163, 0.8311, 0.5373], ["Si", 0.9977, 0.998, 0.5374], ["Si", 0.1643, 0.3333, 0.5375], ["Si", 0.3297, 0.6625, 0.5371], ["Si", 0.3362, 0.1713, 0.54], ["Si", 0.5, 0.5043, 0.5373], ["Si", 0.6679, 0.8322, 0.5372], ["Si", 0.4972, 0.9963, 0.5361], ["Si", 0.6697, 0.3283, 0.5377], ["Si", 0.8276, 0.6616, 0.538], ["Si", 0.832, 0.1628, 0.5363], ["C", 0.1654, 0.6665, 0.525], ["C", 0.3312, 0.0012, 0.5263], ["C", 0.1676, 0.1665, 0.5266], ["C", 0.3315, 0.4975, 0.5248], ["C", 0.4982, 0.8299, 0.5255], ["C", 0.5026, 0.335, 0.5267], ["C", 0.666, 0.6664, 0.5244], ["C", 0.8332, 0.9984, 0.5243], ["C", 0.6647, 0.1619, 0.5241], ["C", 0.8332, 0.498, 0.5258], ["C", 0.9965, 0.8302, 0.5257], ["C", 0.9979, 0.3318, 0.5251], ["Si", 0.1661, 0.6665, 0.4882], ["Si", 0.3328, 0.0007, 0.4885], ["Si", 0.1672, 0.1668, 0.4888], ["Si", 0.3329, 0.4994, 0.488], ["Si", 0.4997, 0.8324, 0.4882], ["Si", 0.5004, 0.3336, 0.4888], ["Si", 0.6667, 0.6666, 0.488], ["Si", 0.8332, 0.9995, 0.4878], ["Si", 0.6664, 0.1658, 0.4877], ["Si", 0.8334, 0.4996, 0.4885], ["Si", 0.9988, 0.8323, 0.4884], ["Si", 0.9995, 0.3331, 0.4882], ["C", 0.1667, 0.5, 0.4758], ["C", 0.3333, 0.8333, 0.4758], ["C", 0.1667, 1.0, 0.4758], ["C", 0.3333, 0.3333, 0.4758], ["C", 0.5, 0.6667, 0.4758], ["C", 0.5, 0.1667, 0.4758], ["C", 0.6667, 0.5, 0.4758], ["C", 0.8333, 0.8333, 0.4758], ["C", 0.6667, 1.0, 0.4758], ["C", 0.8333, 0.3333, 0.4758], ["C", 0.0, 0.6667, 0.4758], ["C", 0.0, 0.1667, 0.4758], ["Si", 0.1667, 0.5, 0.4387], ["Si", 0.3333, 0.8333, 0.4387], ["Si", 0.1667, 1.0, 0.4387], ["Si", 0.3333, 0.3333, 0.4387], ["Si", 0.5, 0.6667, 0.4387], ["Si", 0.5, 0.1667, 0.4387], ["Si", 0.6667, 0.5, 0.4387], ["Si", 0.8333, 0.8333, 0.4387], ["Si", 0.6667, 1.0, 0.4387], ["Si", 0.8333, 0.3333, 0.4387], ["Si", 0.0, 0.6667, 0.4387], ["Si", 0.0, 0.1667, 0.4387], ["C", 0.1667, 0.6667, 0.4263], ["C", 0.3333, 0.0, 0.4263], ["C", 0.1667, 0.1667, 0.4263], ["C", 0.3333, 0.5, 0.4263], ["C", 0.5, 0.8333, 0.4263], ["C", 0.5, 0.3333, 0.4263], ["C", 0.6667, 0.6667, 0.4263], ["C", 0.8333, 0.0, 0.4263], ["C", 0.6667, 0.1667, 0.4263], ["C", 0.8333, 0.5, 0.4263], ["C", 0.0, 0.8333, 0.4263], ["C", 0.0, 0.3333, 0.4263], ["Si", 0.1667, 0.6667, 0.3893], ["Si", 0.3333, 0.0, 0.3893], ["Si", 0.1667, 0.1667, 0.3893], ["Si", 0.3333, 0.5, 0.3893], ["Si", 0.5, 0.8333, 0.3893], ["Si", 0.5, 0.3333, 0.3893], ["Si", 0.6667, 0.6667, 0.3893], ["Si", 0.8333, 0.0, 0.3893], ["Si", 0.6667, 0.1667, 0.3893], ["Si", 0.8333, 0.5, 0.3893], ["Si", 0.0, 0.8333, 0.3893], ["Si", 0.0, 0.3333, 0.3893], ["C", 1.0, 0.5, 0.377], ["C", 0.1667, 0.8333, 0.377], ["C", 0.0, 0.0, 0.377], ["C", 0.1667, 0.3333, 0.377], ["C", 0.3333, 0.6667, 0.377], ["C", 0.3333, 0.1667, 0.377], ["C", 0.5, 0.5, 0.377], ["C", 0.6667, 0.8333, 0.377], ["C", 0.5, 1.0, 0.377], ["C", 0.6667, 0.3333, 0.377], ["C", 0.8333, 0.6667, 0.377], ["C", 0.8333, 0.1667, 0.377], ["Si", 1.0, 0.5, 0.3399], ["Si", 0.1667, 0.8333, 0.3399], ["Si", 0.0, 0.0, 0.3399], ["Si", 0.1667, 0.3333, 0.3399], ["Si", 0.3333, 0.6667, 0.3399], ["Si", 0.3333, 0.1667, 0.3399], ["Si", 0.5, 0.5, 0.3399], ["Si", 0.6667, 0.8333, 0.3399], ["Si", 0.5, 1.0, 0.3399], ["Si", 0.6667, 0.3333, 0.3399], ["Si", 0.8333, 0.6667, 0.3399], ["Si", 0.8333, 0.1667, 0.3399], ["C", 0.1667, 0.6667, 0.3275], ["C", 0.3333, 0.0, 0.3275], ["C", 0.1667, 0.1667, 0.3275], ["C", 0.3333, 0.5, 0.3275], ["C", 0.5, 0.8333, 0.3275], ["C", 0.5, 0.3333, 0.3275], ["C", 0.6667, 0.6667, 0.3275], ["C", 0.8333, 0.0, 0.3275], ["C", 0.6667, 0.1667, 0.3275], ["C", 0.8333, 0.5, 0.3275], ["C", 0.0, 0.8333, 0.3275], ["C", 0.0, 0.3333, 0.3275], ["H", 0.1667, 0.6667, 0.3066], ["H", 0.3333, 0.0, 0.3066], ["H", 0.1667, 0.1667, 0.3066], ["H", 0.3333, 0.5, 0.3066], ["H", 0.5, 0.8333, 0.3066], ["H", 0.5, 0.3333, 0.3066], ["H", 0.6667, 0.6667, 0.3066], ["H", 0.8333, 0.0, 0.3066], ["H", 0.6667, 0.1667, 0.3066], ["H", 0.8333, 0.5, 0.3066], ["H", 0.0, 0.8333, 0.3066], ["H", 0.0, 0.3333, 0.3066], ["Si", 0.9989, 0.5019, 0.0008], ["Si", 0.1652, 0.8343, 0.0006], ["Si", 0.9976, 1.0, 0.0004], ["Si", 0.1699, 0.3402, 0.001], ["Si", 0.3307, 0.6637, 0.0014], ["Si", 0.3359, 0.1665, 0.9989], ["Si", 0.5032, 0.5043, 0.9983], ["Si", 0.6691, 0.8391, 0.9995], ["Si", 0.4978, 0.9979, 0.0008], ["Si", 0.6727, 0.3354, 0.9988], ["Si", 0.8333, 0.6636, 0.9988], ["Si", 0.8368, 0.1692, 0.0007], ["C", 0.1666, 0.6685, 0.0125], ["C", 0.3329, 0.0008, 0.0126], ["C", 0.1684, 0.169, 0.0108], ["C", 0.3378, 0.5018, 0.0131], ["C", 0.4991, 0.8317, 0.0121], ["C", 0.5026, 0.3353, 0.0102], ["C", 0.6685, 0.6703, 0.0109], ["C", 0.8338, 0.0017, 0.013], ["C", 0.6667, 0.166, 0.0116], ["C", 0.8334, 0.5, 0.0131], ["C", 0.9988, 0.8337, 0.0119], ["C", 0.0014, 0.3359, 0.0128], ["Si", 0.1663, 0.667, 0.0496], ["Si", 0.3331, 0.0003, 0.0495], ["Si", 0.1671, 0.167, 0.0489], ["Si", 0.3348, 0.5004, 0.0497], ["Si", 0.4999, 0.8326, 0.0494], ["Si", 0.5006, 0.3339, 0.0485], ["Si", 0.6669, 0.6673, 0.0487], ["Si", 0.8331, 0.9998, 0.0497], ["Si", 0.6668, 0.1668, 0.0491], ["Si", 0.8331, 0.4998, 0.0495], ["Si", 0.9993, 0.8329, 0.0491], ["Si", 0.9998, 0.3337, 0.0496], ["C", 0.1667, 0.5, 0.0616], ["C", 0.3333, 0.8333, 0.0616], ["C", 0.1667, 1.0, 0.0616], ["C", 0.3333, 0.3333, 0.0616], ["C", 0.5, 0.6667, 0.0616], ["C", 0.5, 0.1667, 0.0616], ["C", 0.6667, 0.5, 0.0616], ["C", 0.8333, 0.8333, 0.0616], ["C", 0.6667, 1.0, 0.0616], ["C", 0.8333, 0.3333, 0.0616], ["C", 0.0, 0.6667, 0.0616], ["C", 0.0, 0.1667, 0.0616], ["Si", 0.1667, 0.5, 0.0988], ["Si", 0.3333, 0.8333, 0.0988], ["Si", 0.1667, 1.0, 0.0988], ["Si", 0.3333, 0.3333, 0.0988], ["Si", 0.5, 0.6667, 0.0988], ["Si", 0.5, 0.1667, 0.0988], ["Si", 0.6667, 0.5, 0.0988], ["Si", 0.8333, 0.8333, 0.0988], ["Si", 0.6667, 1.0, 0.0988], ["Si", 0.8333, 0.3333, 0.0988], ["Si", 0.0, 0.6667, 0.0988], ["Si", 0.0, 0.1667, 0.0988], ["C", 0.1667, 0.6667, 0.1111], ["C", 0.3333, 0.0, 0.1111], ["C", 0.1667, 0.1667, 0.1111], ["C", 0.3333, 0.5, 0.1111], ["C", 0.5, 0.8333, 0.1111], ["C", 0.5, 0.3333, 0.1111], ["C", 0.6667, 0.6667, 0.1111], ["C", 0.8333, 0.0, 0.1111], ["C", 0.6667, 0.1667, 0.1111], ["C", 0.8333, 0.5, 0.1111], ["C", 0.0, 0.8333, 0.1111], ["C", 0.0, 0.3333, 0.1111], ["Si", 0.1667, 0.6667, 0.1481], ["Si", 0.3333, 0.0, 0.1481], ["Si", 0.1667, 0.1667, 0.1481], ["Si", 0.3333, 0.5, 0.1481], ["Si", 0.5, 0.8333, 0.1481], ["Si", 0.5, 0.3333, 0.1481], ["Si", 0.6667, 0.6667, 0.1481], ["Si", 0.8333, 0.0, 0.1481], ["Si", 0.6667, 0.1667, 0.1481], ["Si", 0.8333, 0.5, 0.1481], ["Si", 0.0, 0.8333, 0.1481], ["Si", 0.0, 0.3333, 0.1481], ["C", 1.0, 0.5, 0.1604], ["C", 0.1667, 0.8333, 0.1604], ["C", 0.0, 0.0, 0.1604], ["C", 0.1667, 0.3333, 0.1604], ["C", 0.3333, 0.6667, 0.1604], ["C", 0.3333, 0.1667, 0.1604], ["C", 0.5, 0.5, 0.1604], ["C", 0.6667, 0.8333, 0.1604], ["C", 0.5, 1.0, 0.1604], ["C", 0.6667, 0.3333, 0.1604], ["C", 0.8333, 0.6667, 0.1604], ["C", 0.8333, 0.1667, 0.1604], ["Si", 1.0, 0.5, 0.1975], ["Si", 0.1667, 0.8333, 0.1975], ["Si", 0.0, 0.0, 0.1975], ["Si", 0.1667, 0.3333, 0.1975], ["Si", 0.3333, 0.6667, 0.1975], ["Si", 0.3333, 0.1667, 0.1975], ["Si", 0.5, 0.5, 0.1975], ["Si", 0.6667, 0.8333, 0.1975], ["Si", 0.5, 1.0, 0.1975], ["Si", 0.6667, 0.3333, 0.1975], ["Si", 0.8333, 0.6667, 0.1975], ["Si", 0.8333, 0.1667, 0.1975], ["C", 0.1667, 0.6667, 0.2099], ["C", 0.3333, 0.0, 0.2099], ["C", 0.1667, 0.1667, 0.2099], ["C", 0.3333, 0.5, 0.2099], ["C", 0.5, 0.8333, 0.2099], ["C", 0.5, 0.3333, 0.2099], ["C", 0.6667, 0.6667, 0.2099], ["C", 0.8333, 0.0, 0.2099], ["C", 0.6667, 0.1667, 0.2099], ["C", 0.8333, 0.5, 0.2099], ["C", 0.0, 0.8333, 0.2099], ["C", 0.0, 0.3333, 0.2099], ["H", 0.1667, 0.6667, 0.2309], ["H", 0.3333, 0.0, 0.2309], ["H", 0.1667, 0.1667, 0.2309], ["H", 0.3333, 0.5, 0.2309], ["H", 0.5, 0.8333, 0.2309], ["H", 0.5, 0.3333, 0.2309], ["H", 0.6667, 0.6667, 0.2309], ["H", 0.8333, 0.0, 0.2309], ["H", 0.6667, 0.1667, 0.2309], ["H", 0.8333, 0.5, 0.2309], ["H", 0.0, 0.8333, 0.2309], ["H", 0.0, 0.3333, 0.2309], ["O", 0.6986, 0.3414, 0.9671], ["O", 0.2088, 0.6067, 0.7105], ["O", 0.8874, 0.4051, 0.7323], ["O", 0.0406, 0.8869, 0.7068], ["O", 0.813, 0.4873, 0.6585], ["O", 0.3738, 0.4071, 0.912], ["O", 0.6753, 0.8691, 0.9671], ["Nb", 0.9168, 0.3394, 0.8006], ["B", 0.1218, 0.8303, 0.7167], ["O", 0.6797, 0.2979, 0.5689], ["Nb", 0.6423, 0.9846, 0.689], ["O", 0.9761, 0.137, 0.6147], ["Nb", 0.3837, 0.4911, 0.6486], ["O", 0.8509, 0.1656, 0.9686], ["O", 0.687, 0.0115, 0.9253], ["O", 0.8859, 0.4079, 0.9157], ["O", 0.4774, 0.9489, 0.6665], ["O", 0.2591, 0.0111, 0.6174], ["O", 0.3507, 0.19, 0.5725], ["O", 0.8031, 0.6452, 0.5698], ["O", 0.4935, 0.7039, 0.9282], ["Nb", 0.061, 0.5409, 0.742], ["O", 0.3637, 0.4444, 0.6896], ["Nb", 0.183, 0.4249, 0.6947], ["O", 0.3352, 0.1477, 0.9664], ["O", 0.173, 0.3307, 0.6581], ["O", 0.9781, 0.6867, 0.6204], ["O", 0.1644, 0.842, 0.9679], ["Nb", 0.8382, 0.968, 0.5946], ["O", 0.7571, 0.8916, 0.6887], ["Nb", 0.9772, 0.2262, 0.6463], ["O", 0.8145, 0.2234, 0.8677], ["O", 0.2287, 0.6963, 0.612], ["O", 0.8311, 0.6439, 0.9677], ["O", 0.9101, 0.0283, 0.7343], ["O", 0.1613, 0.35, 0.5696], ["O", 0.1756, 0.2071, 0.8829], ["Nb", 0.8504, 0.4896, 0.9442], ["O", 0.681, 0.8348, 0.5692], ["Nb", 0.1529, 0.8121, 0.6061], ["Nb", 0.516, 0.8765, 0.9398], ["O", 0.1547, 0.8294, 0.5695], ["O", 0.8205, 0.1447, 0.5686], ["O", 0.7957, 0.1303, 0.6615], ["O", 0.1146, 0.4431, 0.8811], ["O", 0.1657, 0.0118, 0.9193], ["O", 0.3122, 0.6424, 0.9688], ["O", 0.6914, 0.009, 0.6098], ["O", 0.9986, 0.5053, 0.9686], ["O", 0.5057, 0.5319, 0.5692], ["O", 0.4995, 0.9961, 0.5689], ["Nb", 0.9127, 0.2, 0.7349], ["O", 0.4944, 0.8292, 0.7065], ["O", 0.9979, 0.4007, 0.6224], ["O", 0.8965, 0.2133, 0.7713], ["Nb", 0.4064, 0.2094, 0.6097], ["O", 0.677, 0.4843, 0.9253], ["B", 0.8709, 0.1526, 0.8519], ["Nb", 0.2722, 0.9853, 0.9432], ["O", 0.0221, 0.4231, 0.6738], ["O", 0.4797, 0.9799, 0.9688], ["O", 0.0313, 0.2103, 0.7006], ["O", 0.5528, 0.1661, 0.6173], ["O", 0.9543, 0.6793, 0.9226], ["O", 0.1147, 0.3831, 0.7349], ["O", 0.3754, 0.9117, 0.9231], ["Nb", 0.6511, 0.6024, 0.5957], ["O", 0.7292, 0.1238, 0.7157], ["O", 0.9802, 0.0004, 0.9681], ["O", 0.8962, 0.0566, 0.8666], ["O", 0.3826, 0.305, 0.6368], ["O", 0.5997, 0.4216, 0.6044], ["Nb", 0.8623, 0.0349, 0.9444], ["O", 0.8319, 0.5391, 0.8741], ["O", 0.9847, 0.9941, 0.5693], ["O", 0.3127, 0.6439, 0.5688], ["Nb", 0.9244, 0.4233, 0.8715], ["O", 0.0141, 0.5003, 0.5699], ["Nb", 0.1681, 0.4994, 0.5916], ["Nb", 0.8422, 0.685, 0.8961], ["O", 0.1818, 0.3748, 0.9694], ["O", 0.7535, 0.3298, 0.8004], ["Nb", 0.5404, 0.5448, 0.9281], ["O", 0.0092, 0.1853, 0.9208], ["Nb", 0.9579, 0.9972, 0.6953], ["O", 0.2598, 0.8834, 0.7078], ["O", 0.004, 0.0524, 0.6616], ["O", 0.1399, 0.7212, 0.6649], ["Nb", 0.9847, 0.5433, 0.6482], ["O", 0.9825, 0.8507, 0.8759], ["O", 0.283, 0.4747, 0.6165], ["O", 0.6568, 0.6643, 0.898], ["O", 0.5029, 0.5125, 0.9657], ["B", 0.2276, 0.5061, 0.9571], ["Nb", 0.3193, 0.7855, 0.6833], ["Nb", 0.0125, 0.0249, 0.8905], ["O", 0.8034, 0.8052, 0.6116], ["Nb", 0.6501, 0.1295, 0.5898], ["O", 0.9766, 0.4607, 0.838], ["Nb", 0.1722, 0.3553, 0.9051], ["O", 0.3304, 0.6244, 0.6645], ["O", 0.0642, 0.7204, 0.7348], ["O", 0.5539, 0.6058, 0.6306], ["O", 0.1994, 0.4973, 0.9312], ["O", 0.0519, 0.5097, 0.7793], ["O", 0.874, 0.9055, 0.9177], ["O", 0.9044, 0.1865, 0.827]]}, "definitions": "The barrier for holes is the channel's valence edge less the insulator's, and that for electrons is the insulator's conduction edge less the channel's. By our own rule, the glass's valence edge passes over one filled level for every 20 anions, which in oxides usually puts it 0.2 to 0.7 eV under the highest, and with nitrogen can put it further. Its conduction edge passes over up to as many empty levels that are spread over fewer than ten atoms.", "run_times": ["r²SCAN and HSE06 on the channel's crystal (8 atoms): 8 s on 16 vCPUs (Intel Xeon).", "melt, quench and vibrations of the glass with PET-MAD, 6 runs (102 atoms): 2,247 to 5,126 s each on 4 vCPUs (AMD EPYC).", "r²SCAN relaxation of the glass in the DFT code, 6 runs (102 atoms): 232 to 1,225 s each on 16 vCPUs (AMD EPYC, Intel Xeon).", "levels of the glass in the DFT code, once with HSE06 and twice with dielectric-dependent PBE0, 6 runs (102 atoms): 323 to 608 s each on 16 vCPUs (AMD EPYC, Intel Xeon).", "melt and quench of the insulator on the channel with PET-MAD, 10 runs (275 atoms): 744 to 1,250 s each on 16 vCPUs (AMD EPYC, Intel Xeon).", "r²SCAN relaxation of the stack in the DFT code, 10 runs (371 atoms): 296 to 880 s each on 16 vCPUs (Intel Xeon)."]}